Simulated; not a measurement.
{"formula": "GaTa4Te6Se2", "space_group": "Imm2", "property": "Bader charges", "method": {"name": "r²SCAN+rVV10, with Bader's analysis of the density", "program": "our DFT code", "known_error": "In our tests on over 100 crystals, our DFT code's and VASP's mean charges of an element differed by 0.01 e in the median, and by about 0.3 e at most, in perchlorates, where our DFT code's match a calculation with all the electrons."}, "notes": ["Sites are numbered by element in the order of the structure's list, and are given only where an element's atoms differ by 0.05 e or more.", "A Bader charge is not an oxidation state: in a salt it's usually smaller, and in an alloy it also counts how the atoms share the space.", "Our own script averages the atoms' charges, and gives any maximum of the density on a bond between two like atoms of a non-metal or metalloid to those atoms.", "The values leave out spin–orbit coupling.", "The remaining notes are on the crystal's structure and ground state.", "r²SCAN+rVV10 can choose the wrong magnetic order, or give one to a crystal that really has none."], "caution": "The crystal's structure or ground state is in some doubt; see the notes after the results.", "values": {"mean_charges_e": {"Ga": 0.66, "Ta": 1.27, "Te": -0.66, "Se": -0.88}, "charges_of_unlike_sites_e": {"Ta1": 1.23, "Ta2": 1.31}, "mean_basin_volumes_Å3": {"Ga": 17.7, "Ta": 15.7, "Te": 33.0, "Se": 27.9}}, "structure": {"cell": {"a": 7.722, "b": 7.903, "c": 10.95}, "sites": [["Ga", "2a", 0, 0, 0], ["Ta", "4c", 0.1861, 0, 0.4151], ["Ta", "4d", 0, 0.2105, 0.6064], ["Te", "4c", 0.2664, 0, 0.1462], ["Te", "4c", 0.2688, 0, 0.6584], ["Te", "4d", 0, 0.2794, 0.8752], ["Se", "4d", 0, 0.2629, 0.3806]], "relaxed_in": "r²SCAN+rVV10", "starting_structure": "a calculated one from the Materials Project"}, "ground_state": {"method": "r²SCAN+rVV10", "program": "our DFT code", "energy_above_hull_meV_per_atom": 0, "magnetic_order": "ferromagnetic", "kind_of_order_is_decided_in_this_method": false}, "notes_on_the_results": {"notes": ["The remaining notes are on the crystal's structure and ground state.", "The magnetic order is undecided, since the lowest states are too close to rank with confidence.", "The gap depends on the order: in r²SCAN+rVV10 and on the same k-points, another state, with opposed spins and no net moment, has a gap that is 0.10 eV wider.", "In r²SCAN+rVV10, a gap as narrow as this crystal's is often half the real one, or less."]}, "run_times": {"this_property": ["Our DFT code, r²SCAN+rVV10 single point with Bader charges (13 atoms, 128 k-points, spin-polarised): 65 s on 16 vCPUs (AMD EPYC)."]}}